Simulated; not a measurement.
{"formula": "ZnSnSbAs", "space_group": "I2_12_12_1", "property": "phonon spectrum", "method": {"name": "harmonic phonons by finite displacements in r²SCAN+rVV10", "program": "The DFT code for the forces and phonopy 4.13 for the interpolation, with our own scripts for the force constants and sums", "known_error": "In our tests on crystals that r²SCAN makes metals without moments, the entropy at 298 K was typically 2% from the measured one and at worst 13% too low (13 crystals), the highest optical frequency at Γ, without any longitudinal shift, typically 4% and at worst 14% (14), and the zone's boundary wasn't tested."}, "notes": ["The force constants are from frozen waves at 5 distinct wavevectors, on a superlattice that is at least 12 Å across.", "The electrons are smeared by 0.15 eV, which weakens any anomaly that comes from the Fermi surface.", "The sums over the modes are given whether or not the crystal survives to each temperature, and leave out anharmonicity, thermal expansion and the electrons' part.", "The k-points can move a metal's low modes far: in our tests a denser mesh raised one by half in one metal, and made a large imaginary one real in another.", "An instability that the Fermi surface causes between the calculated wavevectors could be missed, as could a weak one to a uniform strain.", "The Debye temperature is that of a Debye spectrum with the same mean frequency, and can lie far from the usual one, which rests on the sound waves.", "The dispersion's lines are in the reciprocal axes of the conventional cell, and run from Γ up to the wave that doubles the primitive cell. A point with * is interpolated, which is least sure for the lowest branches, and can make a real mode imaginary.", "Wavevectors q are in the reciprocal axes of the conventional cell.", "The values leave out spin–orbit coupling."], "caution": "Some of these results are doubtful; see the notes after them.", "values": {"has_imaginary_modes": false, "highest_frequency_cm-1": 227, "optical_frequencies_at_gamma_cm-1": [53, 53, 71, 75, 76, 81, 155, 156, 156, 160, 171, 180, 194, 196, 196, 209, 210, 213, 216, 217, 222], "frequencies_at_zone_boundary_cm-1": {"q = (1/2, 1/2, 0)": [40, 40, 43, 44, 50, 56, 74, 76, 121, 128, 150, 160, 179, 182, 185, 188, 195, 197, 206, 211, 213, 215, 221, 223], "q = (0, 0, 1)": [43, 45, 50, 54, 54, 55, 57, 57, 97, 108, 171, 171, 172, 180, 192, 193, 199, 203, 206, 209, 211, 215, 216, 227], "q = (0, 1/2, 1/2)": [49, 54, 60, 60, 64, 66, 79, 80, 103, 111, 139, 145, 169, 173, 188, 194, 196, 197, 207, 207, 216, 219, 220, 224], "q = (1/2, 0, 1/2)": [49, 54, 59, 60, 64, 65, 78, 81, 99, 115, 141, 144, 170, 171, 189, 196, 197, 198, 203, 209, 214, 218, 219, 227]}, "dispersion_cm-1": {"(ζ, 0, 0)": {"ζ = 0": [0, 0, 0, 53, 53, 71, 75, 76, 81, 155, 156, 157, 160, 171, 180, 194, 196, 196, 209, 210, 213, 216, 217, 222], "ζ = 1/4*": [29, 36, 50, 60, 61, 63, 67, 80, 82, 139, 146, 162, 169, 170, 173, 195, 197, 197, 204, 212, 213, 217, 218, 224], "ζ = 1/2*": [51, 54, 55, 57, 65, 72, 75, 78, 98, 122, 129, 156, 160, 183, 183, 194, 197, 199, 203, 212, 212, 217, 219, 226], "ζ = 3/4*": [51, 52, 55, 56, 60, 62, 63, 66, 100, 112, 144, 164, 168, 187, 191, 193, 199, 203, 205, 208, 212, 216, 217, 225], "ζ = 1": [43, 45, 50, 54, 54, 55, 57, 57, 97, 108, 171, 171, 172, 180, 192, 193, 199, 203, 206, 209, 211, 215, 216, 227]}, "(0, ζ, 0)": {"ζ = 0": [0, 0, 0, 53, 53, 71, 75, 76, 81, 155, 156, 157, 160, 171, 180, 194, 196, 196, 209, 210, 213, 216, 217, 222], "ζ = 1/4*": [29, 36, 48, 59, 63, 64, 68, 77, 84, 137, 147, 161, 169, 171, 173, 194, 196, 197, 208, 208, 215, 218, 220, 221], "ζ = 1/2*": [49, 54, 55, 58, 65, 74, 76, 78, 100, 117, 131, 154, 161, 180, 184, 196, 196, 197, 205, 209, 216, 218, 220, 223], "ζ = 3/4*": [52, 53, 55, 57, 59, 61, 64, 66, 99, 113, 143, 163, 171, 183, 191, 195, 198, 200, 207, 211, 214, 214, 218, 224], "ζ = 1": [43, 45, 50, 54, 54, 55, 57, 57, 97, 108, 171, 171, 172, 180, 192, 193, 199, 203, 206, 209, 211, 215, 216, 227]}, "(0, 0, ζ)": {"ζ = 0": [0, 0, 0, 53, 53, 71, 75, 76, 81, 155, 156, 157, 160, 171, 180, 194, 196, 196, 209, 210, 213, 216, 217, 222], "ζ = 1/4*": [10, 14, 26, 53, 55, 69, 72, 73, 77, 157, 158, 159, 161, 163, 189, 192, 195, 197, 209, 210, 212, 216, 217, 222], "ζ = 1/2*": [24, 26, 52, 53, 57, 64, 66, 67, 68, 143, 163, 165, 165, 170, 191, 194, 198, 199, 208, 209, 212, 215, 217, 224], "ζ = 3/4*": [36, 38, 51, 56, 57, 59, 59, 60, 78, 124, 168, 169, 170, 177, 192, 193, 199, 203, 207, 209, 211, 215, 217, 226], "ζ = 1": [43, 45, 50, 54, 54, 55, 57, 57, 97, 108, 171, 171, 172, 180, 192, 193, 199, 203, 206, 209, 211, 215, 216, 227]}}, "density_of_states": {"bin_width_cm-1": 20, "percent_of_modes": [0, 2, 17, 14, 2, 2, 5, 7, 8, 17, 21, 5]}, "mean_frequency_cm-1": 142, "mean_frequency_by_element_cm-1": {"Zn": 143, "Sn": 131, "Sb": 127, "As": 165}, "debye_temperature_of_the_mean_frequency_K": 272, "widest_gap_cm-1": 0, "zero_point_energy_meV_per_atom": 26.3, "vibrational_free_energy_meV_per_atom": {"50 K": 25, "100 K": 20, "200 K": -4, "298 K": -39, "600 K": -190, "1000 K": -450}, "vibrational_entropy_J_per_K_mol_atoms": {"50 K": 6.1, "100 K": 15.4, "200 K": 29.5, "298 K": 38.8, "600 K": 55.8, "1000 K": 68.5}, "isochoric_heat_capacity_J_per_K_mol_atoms": {"50 K": 9.4, "100 K": 17.4, "200 K": 22.5, "298 K": 23.8, "600 K": 24.7, "1000 K": 24.8}, "isochoric_specific_heat_at_298_K_J_per_g_K": 0.25, "mean_on_site_force_constant_N_per_m": {"Zn": 95, "Sn": 151, "Sb": 144, "As": 139}, "rms_displacement_along_one_axis_at_298_K_Å": {"Zn": 0.121, "Sn": 0.106, "Sb": 0.106, "As": 0.104}, "rms_displacement_along_one_axis_at_0_K_Å": {"Zn": 0.049, "Sn": 0.04, "Sb": 0.039, "As": 0.043}, "rms_displacement_by_axis_at_298_K_Å": {"Zn": {"a": 0.122, "b": 0.123, "c": 0.119}, "Sn": {"a": 0.107, "b": 0.107, "c": 0.105}, "Sb": {"a": 0.108, "b": 0.106, "c": 0.103}, "As": {"a": 0.103, "b": 0.103, "c": 0.106}}}, "structure": {"cell": {"a": 6.065, "b": 6.054, "c": 12.178}, "sites": [["Zn", "4c", 0, 0.25, 0.1375], ["Sn", "4c", 0, 0.25, 0.6307], ["Sb", "4b", 0.25, 0.4672, 0], ["As", "4a", 0.2314, 0, 0.25]], "relaxed_in": "r²SCAN+rVV10", "starting_structure": "a calculated one from the Open Quantum Materials Database"}, "ground_state": {"method": "r²SCAN+rVV10", "program": "dft", "energy_above_hull_meV_per_atom": 27, "magnetic_order": "none"}, "notes_on_the_results": {"notes": ["The zone's boundary is listed only where a wave doubles the cell. The softest mode there has 56% of its kinetic energy on Sb, 27% on Sn and 17% on Zn.", "The spectrum has no gap wider than 6 cm⁻¹.", "It's calculated as a metal, without LO–TO splitting, so if the real crystal has a gap, the top of each band of modes may be too low.", "The remaining notes are on the crystal's structure and ground state.", "The ground state's bands, in r²SCAN+rVV10, touch or overlap only slightly, and that functional can close a real gap."]}, "run_times": {"this_property": ["r²SCAN+rVV10 single point (8 atoms, 384 k-points): 34 s on 4 vCPUs (AMD EPYC).", "r²SCAN+rVV10 single point, 58 runs: from 18 s (8 atoms, 384 k-points) to 52 s (16 atoms, 192 k-points) on 16 vCPUs, summing to 38 min.", "phonopy, phonon spectrum and thermal properties from given force constants (8 atoms): 2 s on 4 vCPUs (Intel Xeon).", "phonopy, phonon density of states from given force constants (8 atoms): 1 s on 4 vCPUs (Intel Xeon).", "phonopy, phonon dispersion from given force constants (8 atoms): 1 s on 4 vCPUs (Intel Xeon).", "Together these used 10 vCPU-hours."]}}